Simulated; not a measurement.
{"material": "amorphous SiO₂/largely crystalline HfO₂ with an oxide layer of 75% Ta and 25% Mo", "family": "dipole layers between amorphous silica and largely crystalline hafnia", "design": {"dopant": "Mo", "codopant": "Ta", "share": 75}, "added_cations_1e14_per_cm2": {"Mo": 1.81, "Ta": 5.44}, "method": "Learned potentials made this structure. NEP89 quenched the two films, and PET-MAD relaxed them, and then, with every mass set to 25 u, melted the middle of the stack at 5000 K, held it at 3200 K for 4.5 ps, cooled it to 1400 K in 9 ps and then to 100 K, and relaxed it. r²SCAN at 500 eV (PAW, Γ point, dipole correction) then relaxed it for up to 12 steps, towards 0.12 eV/Å. Atoms tagged 0 stayed where the potentials put them, and those tagged 2 moved as one body. The undoped stacks' and crystalline oxides' values were calculated beforehand in the DFT code, with the same PAW files. A threshold shift is the vacuum step of a blank, which is the same stack with a layer of HfO₂, less this stack's.", "check_against_measurements": "This method missed its check: for six elements, differences between mean shifts were 0.32 V off, where 0.25 was allowed and predicting no change gives 0.44. That supports a large change's direction, and not its size. The other quantities are unchecked. No measured shift was compared for Mo.", "limits": "There is no silicon channel, gate metal or fixed charge, and the layer was put at the interface by hand. The potentials have no explicit long-range electrostatics. PET-MAD's energies favour large dipoles more than r²SCAN's do, so it probably exaggerates differences between layers. The slab's free faces can set its gap. The melt's height is fixed by an assumed volume for each oxide, which the added thickness mostly repeats.", "note": "This is one small glass. Its step scatters from glass to glass by 0.6 to 1.2 V, depending on the layer, so only the mean of many is a prediction. A state's shares are as the DFT code divides it among the atoms, and another division would give other shares.", "zero_of_the_shifts": "The blank only adds HfO₂ to HfO₂, which should shift nothing, yet its vacuum step lies 0.26 ± 0.05 V from that of the stack with no layer, for an unknown cause. So the zero of these shifts is unsure by about that much, and those from the blank were mostly more negative than the measured ones.", "threshold_shift_of_all_cells_V": {"mean": -0.332, "standard_error": 0.071, "cells": 123, "mean_from_the_stack_with_no_layer": -0.061}, "r2SCAN": {"vacuum_step_hafnia_less_silica_eV": -1.393, "slab_gap_eV": 2.517, "highest_filled_state_shares": {"Si": 0.0, "O": 0.95, "Hf": 0.05, "Mo": 0.0, "Ta": 0.0}, "lowest_empty_state_shares": {"Si": 0.01, "O": 0.37, "Hf": 0.02, "Mo": 0.53, "Ta": 0.06}, "threshold_shift_V": -0.223, "largest_force_left_eV_per_angstrom": 0.089, "dopants": {"Mo": {"effective_coordination_number": 4.07, "oxygen_bond_angstrom": 1.789, "share_of_its_oxygens_on_Si": 0.33, "share_of_its_oxygens_on_Hf": 0.22}, "Ta": {"effective_coordination_number": 4.77, "oxygen_bond_angstrom": 1.922, "share_of_its_oxygens_on_Si": 0.18, "share_of_its_oxygens_on_Hf": 0.41}}, "Si_O_Si_bridges": 44, "oxygens_on_one_Si": 8, "O_O_bonds": 0}, "structure_from_the_learned_potentials": {"cell_angstrom": [10.5, 10.5, 30.0], "elements": "Si O Si O O O O O O Si O O O O Si Si O Si O Si O O O O Si O Si Si O O Si O O Si Si Si O O O Si O Si O O O Si Si Si Si O O O O O O O O O O O Si Si O O Si O O Si O O O O Hf O O O O O O O O O O O Hf Hf Hf O Hf O O O O O Hf Hf O O Hf O Hf O O O Hf O O O O Hf Hf O O Hf O O O O Hf Hf O O Hf Hf O O Hf O O Hf O O O Hf Hf O O O Hf O Hf O Hf O O O O O Mo O Ta O O Ta O O O O O O Ta Mo O O O O O O O Ta Ta O Ta", "tags": "11101010110010101110000110000110000010011010110111100110111000100001110011112122211211121222111221212222121122212221211121121112211112211221222211111111111111111111111111111", "positions_angstrom": [[7.433, 6.997, 14.35], [10.452, 0.922, 10.286], [2.6, 8.268, 11.752], [9.895, 1.526, 6.188], [6.362, 9.667, 12.199], [2.95, 8.216, 5.466], [3.65, 7.193, 12.426], [3.954, 6.67, 8.891], [9.744, 2.879, 11.923], [10.059, 1.277, 11.834], [7.539, 0.433, 5.419], [5.524, 9.154, 5.391], [1.21, 7.378, 11.733], [8.316, 4.594, 7.831], [6.843, 8.973, 10.807], [4.426, 3.384, 8.714], [3.338, 1.595, 12.432], [7.228, 4.527, 9.054], [1.918, 2.534, 10.412], [0.412, 2.685, 6.731], [1.203, 8.597, 7.377], [1.874, 0.763, 8.355], [1.94, 2.366, 6.314], [6.822, 5.748, 10.094], [7.307, 6.266, 11.583], [10.326, 4.081, 6.166], [7.068, 9.426, 5.861], [8.041, 10.284, 8.461], [0.317, 2.795, 8.36], [5.6, 8.45, 9.944], [2.29, 0.598, 13.228], [9.375, 7.399, 7.411], [2.1, 6.208, 6.96], [9.219, 7.242, 5.794], [4.06, 9.236, 6.12], [2.875, 1.327, 7.165], [8.057, 0.436, 17.101], [3.12, 4.274, 8.385], [8.546, 5.795, 5.469], [9.049, 4.138, 11.22], [6.566, 6.668, 12.987], [1.636, 7.568, 6.187], [7.864, 7.75, 11.138], [5.764, 4.244, 8.36], [8.08, 3.541, 10.048], [3.192, 2.805, 11.358], [8.265, 1.59, 6.296], [4.218, 8.233, 9.158], [0.47, 6.655, 10.472], [4.443, 2.988, 10.316], [7.603, 10.123, 9.972], [0.289, 7.352, 5.261], [3.415, 0.221, 6.122], [10.033, 5.374, 10.764], [3.058, 8.7, 10.236], [9.588, 9.929, 8.125], [8.111, 4.998, 12.208], [6.395, 7.002, 15.572], [8.02, 5.248, 17.361], [7.849, 1.303, 7.875], [10.303, 8.498, 8.175], [2.657, 5.803, 8.435], [1.566, 5.962, 9.55], [7.112, 9.356, 7.493], [8.732, 4.411, 6.288], [4.313, 8.902, 7.672], [8.168, 8.371, 5.26], [1.008, 1.724, 9.36], [2.513, 9.575, 12.686], [10.357, 7.924, 9.678], [4.19, 2.051, 7.811], [7.878, 3.098, 5.795], [5.29, 7.107, 17.131], [7.605, 3.309, 20.975], [9.536, 9.153, 18.219], [2.201, 1.184, 18.85], [0.687, 4.314, 24.739], [6.004, 3.701, 19.098], [4.189, 4.315, 24.74], [0.688, 9.564, 24.74], [9.44, 1.905, 22.73], [4.183, 0.87, 21.11], [0.682, 3.284, 20.836], [7.688, 9.562, 24.739], [7.798, 10.22, 19.202], [4.296, 4.76, 19.275], [5.822, 7.562, 20.671], [4.19, 9.563, 24.74], [2.399, 7.468, 20.563], [5.939, 9.88, 22.92], [5.937, 1.907, 22.73], [9.44, 9.88, 22.919], [7.679, 8.558, 20.387], [2.475, 3.899, 19.224], [0.613, 4.727, 19.348], [2.438, 8.413, 24.31], [4.185, 7.123, 24.677], [1.932, 6.507, 18.748], [9.44, 3.163, 24.312], [2.389, 0.719, 14.832], [4.189, 5.748, 23.21], [7.691, 4.314, 24.74], [7.691, 7.121, 24.68], [4.19, 1.873, 24.687], [9.439, 7.416, 20.661], [2.438, 4.632, 22.921], [6.161, 0.887, 18.897], [6.279, 2.119, 16.45], [9.44, 4.627, 22.917], [5.939, 3.163, 24.313], [9.44, 8.412, 24.311], [4.117, 8.486, 20.331], [0.689, 7.121, 24.684], [4.19, 0.501, 23.214], [2.433, 7.159, 22.726], [4.112, 6.046, 20.943], [0.69, 1.872, 24.686], [8.947, 3.44, 15.534], [7.677, 4.806, 19.503], [0.714, 10.343, 19.326], [2.441, 1.91, 22.732], [8.866, 0.292, 12.284], [9.372, 2.302, 20.724], [2.439, 3.165, 24.314], [9.319, 3.658, 19.211], [0.846, 0.751, 21.107], [2.55, 2.223, 20.619], [5.94, 4.63, 22.922], [5.94, 7.156, 22.728], [5.862, 2.086, 20.596], [7.665, 6.08, 21.123], [0.755, 6.041, 21.072], [4.258, 3.323, 20.845], [7.69, 0.498, 23.212], [0.688, 5.75, 23.21], [9.462, 6.155, 19.231], [4.027, 0.224, 16.995], [7.689, 1.871, 24.682], [0.69, 0.5, 23.213], [6.312, 10.204, 15.17], [7.691, 5.747, 23.21], [9.442, 7.156, 22.728], [5.939, 8.413, 24.31], [2.44, 9.884, 22.923], [0.716, 8.86, 15.862], [2.92, 4.204, 12.166], [6.051, 6.435, 19.056], [0.453, 0.783, 17.077], [3.228, 5.612, 13.379], [3.46, 7.728, 16.449], [5.863, 0.216, 16.954], [2.852, 2.891, 16.571], [1.944, 5.902, 14.463], [9.836, 9.962, 16.471], [6.253, 9.009, 17.838], [8.668, 5.997, 14.752], [0.638, 8.614, 20.541], [7.626, 0.723, 21.05], [4.366, 5.444, 17.431], [8.105, 8.487, 14.151], [7.536, 10.244, 13.562], [9.431, 5.204, 16.344], [9.107, 0.354, 14.922], [9.465, 0.879, 19.329], [10.493, 6.667, 16.64], [4.54, 5.17, 14.313], [0.797, 1.044, 12.823], [7.249, 1.712, 13.842], [0.203, 4.304, 17.23], [2.434, 1.238, 16.723], [1.733, 7.643, 17.079], [1.905, 9.035, 18.263], [7.899, 1.931, 15.559]]}, "structure_after_r2SCAN": {"cell_angstrom": [10.5, 10.5, 30.0], "elements": "Si O Si O O O O O O Si O O O O Si Si O Si O Si O O O O Si O Si Si O O Si O O Si Si Si O O O Si O Si O O O Si Si Si Si O O O O O O O O O O O Si Si O O Si O O Si O O O O Hf O O O O O O O O O O O Hf Hf Hf O Hf O O O O O Hf Hf O O Hf O Hf O O O Hf O O O O Hf Hf O O Hf O O O O Hf Hf O O Hf Hf O O Hf O O Hf O O O Hf Hf O O O Hf O Hf O Hf O O O O O Mo O Ta O O Ta O O O O O O Ta Mo O O O O O O O Ta Ta O Ta", "tags": "11101010110010101110000110000110000010011010110111100110111000100001110011112122211211121222111221212222121122212221211121121112211112211221222211111111111111111111111111111", "positions_angstrom": [[7.325, 7.296, 14.282], [10.411, 0.959, 10.255], [2.618, 8.288, 11.751], [9.895, 1.526, 6.188], [6.249, 9.775, 12.114], [2.95, 8.216, 5.466], [3.689, 7.231, 12.41], [3.954, 6.67, 8.891], [9.756, 2.95, 11.921], [10.01, 1.34, 11.79], [7.539, 0.433, 5.419], [5.524, 9.154, 5.391], [1.241, 7.386, 11.726], [8.316, 4.594, 7.831], [6.816, 9.012, 10.789], [4.426, 3.384, 8.714], [3.317, 1.588, 12.403], [7.224, 4.554, 9.052], [1.919, 2.536, 10.4], [0.412, 2.685, 6.731], [1.203, 8.597, 7.377], [1.874, 0.763, 8.355], [1.94, 2.366, 6.314], [6.832, 5.794, 10.08], [7.299, 6.335, 11.571], [10.326, 4.081, 6.166], [7.068, 9.426, 5.861], [8.041, 10.284, 8.461], [0.317, 2.795, 8.36], [5.608, 8.434, 9.919], [2.24, 0.62, 13.188], [9.375, 7.399, 7.411], [2.1, 6.208, 6.96], [9.219, 7.242, 5.794], [4.06, 9.236, 6.12], [2.875, 1.327, 7.165], [7.876, 0.911, 16.942], [3.12, 4.274, 8.385], [8.546, 5.795, 5.469], [9.023, 4.198, 11.236], [6.517, 6.807, 12.933], [1.636, 7.568, 6.187], [7.868, 7.817, 11.13], [5.764, 4.244, 8.36], [8.06, 3.581, 10.07], [3.199, 2.804, 11.336], [8.265, 1.59, 6.296], [4.217, 8.234, 9.153], [0.481, 6.676, 10.473], [4.456, 2.969, 10.305], [7.585, 10.151, 9.96], [0.289, 7.352, 5.261], [3.415, 0.221, 6.122], [10.004, 5.433, 10.786], [3.067, 8.722, 10.231], [9.588, 9.929, 8.125], [8.074, 5.061, 12.222], [6.264, 7.32, 15.486], [7.978, 5.627, 17.202], [7.849, 1.303, 7.875], [10.303, 8.498, 8.175], [2.657, 5.803, 8.435], [1.552, 5.953, 9.542], [7.112, 9.356, 7.493], [8.732, 4.411, 6.288], [4.313, 8.902, 7.672], [8.168, 8.371, 5.26], [1.005, 1.728, 9.352], [2.502, 9.587, 12.695], [10.372, 7.944, 9.68], [4.19, 2.051, 7.811], [7.878, 3.098, 5.795], [5.127, 7.61, 16.992], [7.418, 3.841, 20.831], [9.311, 9.612, 18.128], [1.985, 1.679, 18.689], [0.506, 4.869, 24.591], [5.817, 4.227, 18.946], [4.007, 4.869, 24.591], [0.507, 10.118, 24.592], [9.259, 2.46, 22.582], [4.003, 1.406, 20.949], [0.518, 3.816, 20.717], [7.507, 10.117, 24.591], [7.611, 10.743, 19.07], [4.107, 5.287, 19.144], [5.648, 8.079, 20.518], [4.008, 10.117, 24.592], [2.228, 8.013, 20.436], [5.758, 10.435, 22.772], [5.756, 2.462, 22.582], [9.258, 10.434, 22.771], [7.486, 9.09, 20.256], [2.306, 4.384, 19.062], [0.455, 5.236, 19.243], [2.256, 8.967, 24.162], [4.004, 7.677, 24.529], [1.825, 7.003, 18.653], [9.258, 3.718, 24.164], [2.291, 0.83, 14.783], [4.008, 6.302, 23.061], [7.509, 4.868, 24.592], [7.51, 7.676, 24.532], [4.009, 2.428, 24.539], [9.257, 7.947, 20.501], [2.257, 5.187, 22.773], [6.006, 1.428, 18.737], [6.136, 2.583, 16.216], [9.258, 5.182, 22.769], [5.758, 3.717, 24.165], [9.258, 8.967, 24.163], [3.948, 9.011, 20.165], [0.507, 7.676, 24.536], [4.009, 1.055, 23.066], [2.252, 7.713, 22.578], [3.95, 6.584, 20.811], [0.508, 2.427, 24.538], [8.879, 3.792, 15.315], [7.504, 5.324, 19.352], [0.512, 10.849, 19.169], [2.259, 2.465, 22.584], [8.741, 0.446, 12.204], [9.195, 2.814, 20.578], [2.257, 3.719, 24.166], [9.151, 4.195, 19.13], [0.649, 1.285, 20.948], [2.371, 2.736, 20.462], [5.759, 5.185, 22.774], [5.758, 7.71, 22.58], [5.685, 2.63, 20.442], [7.489, 6.613, 20.965], [0.572, 6.582, 20.934], [4.077, 3.858, 20.706], [7.509, 1.052, 23.064], [0.507, 6.304, 23.062], [9.299, 6.687, 19.078], [3.877, 0.741, 16.958], [7.507, 2.426, 24.534], [0.509, 1.055, 23.065], [6.105, 10.628, 15.034], [7.51, 6.302, 23.062], [9.261, 7.71, 22.58], [5.757, 8.968, 24.162], [2.258, 10.439, 22.775], [0.461, 9.198, 15.733], [2.972, 4.213, 12.122], [5.894, 6.948, 18.897], [0.249, 1.148, 16.899], [3.269, 5.624, 13.33], [3.307, 8.24, 16.269], [5.695, 0.72, 16.815], [2.541, 3.268, 16.25], [1.942, 5.884, 14.353], [9.614, 10.314, 16.34], [6.083, 9.508, 17.702], [8.617, 6.386, 14.657], [0.463, 9.14, 20.399], [7.453, 1.262, 20.902], [4.163, 5.975, 17.3], [7.925, 8.82, 14.12], [7.342, 10.538, 13.454], [9.387, 5.486, 16.193], [8.901, 0.711, 14.782], [9.278, 1.404, 19.158], [10.559, 6.903, 16.476], [4.564, 5.205, 14.303], [0.742, 1.016, 12.757], [7.115, 2.039, 13.619], [0.033, 4.559, 17.187], [2.221, 1.617, 16.578], [1.601, 8.071, 16.942], [1.683, 9.522, 18.087], [7.754, 2.326, 15.337]]}, "run_times": ["melt and quench of 2 cells with the learned potential PET-MAD, 64 runs (173 atoms): 2,261 to 5,002 s each on 4 vCPUs (AMD EPYC, Intel Xeon).", "r²SCAN relaxation, 128 runs (173 atoms): 143 to 1,154 s each on 16 vCPUs (AMD EPYC, Intel Xeon).", "HSE06 single point, 4 runs (173 atoms): 465 to 1,065 s each on 16 vCPUs (AMD EPYC, Intel Xeon)."]}